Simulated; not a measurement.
{"material": "amorphous Sn₅₂Zn₂₈Ge₂₀ oxide", "nominal_atomic_percent": {"Ge": 7.35, "O": 63.24, "Sn": 19.12, "Zn": 10.29}, "how_its_cells_were_made": "The learned potential PET-MAD-S 1.6 cooled 6 melts of about 99 atoms (starting temperature 3300 to 3700 K) at 72 to 81 K/ps, with its pressure corrected to DFT's, to 45% of their starting temperature, and then to 300 K in a few ps. VASP, in r²SCAN+rVV10 without spin, then relaxed each glass's atoms and volume at 0 K. Springs kept the hot anions from pairing. So fast a quench leaves more disorder than a real glass has, and the composition may really crystallise or unmix.", "cell": "Number 1 of 6. One cell's values scatter about the glass's.", "atoms_in_the_cell": {"Ge": 7, "O": 62, "Sn": 19, "Zn": 10}, "structure": {"method": "A learned potential's quench, last relaxed in r²SCAN+rVV10 by our DFT code.", "cubic_cell_side_angstrom": 10.543, "positions_angstrom": {"Ge": [[4.37, 2.29, 6.13], [10.13, 8.55, 6.25], [1.27, 2.3, 5.69], [3.49, 4.53, 3.71], [6.66, 5.89, 9.13], [0.44, 1.04, 0.11], [8.18, 2.2, 3.52]], "O": [[5.63, 10.14, 2.72], [3.49, 7.93, 1.73], [7.7, 1.6, 1.91], [2.79, 0.16, 2.16], [1.7, 1.28, 4.33], [9.03, 7.4, 7.26], [5.61, 5.84, 10.52], [0.01, 9.23, 4.6], [9.3, 4.43, 6.56], [0.99, 8.1, 2.66], [5.83, 6.72, 7.8], [10.38, 1.85, 6.48], [1.79, 0.2, 9.86], [9.21, 9.3, 9.77], [7.16, 4.46, 8.26], [5.94, 3.31, 10.35], [4.97, 1.37, 7.75], [9.07, 5.91, 3.69], [8.31, 8.32, 4.97], [1.45, 7.84, 10.2], [0.59, 5.09, 1.23], [2.28, 5.91, 3.22], [3.5, 7.68, 6.56], [3.71, 5.61, 5.14], [4.96, 4.89, 2.63], [7.82, 4.64, 1.61], [0.06, 0.35, 1.66], [9.86, 1.26, 9.27], [4.46, 0.24, 10.21], [5.81, 8.82, 5.31], [3.32, 3.03, 9.67], [4.16, 8.12, 9.71], [0.95, 2.71, 0.37], [2.75, 3.48, 2.41], [6.57, 7.24, 2.54], [8.1, 6.68, 9.74], [6.38, 9.06, 0.34], [7.88, 1.93, 7.56], [0.96, 3.63, 8.1], [3.31, 9.89, 7.78], [2.71, 2.05, 6.84], [8.52, 9.32, 2.58], [4.64, 0.78, 5.19], [9.51, 7.25, 1.22], [7.83, 0.89, 4.6], [0.03, 5.76, 9.31], [2.76, 9.09, 4.49], [3.04, 5.34, 0.36], [1.3, 4.01, 5.2], [0.83, 8.38, 7.7], [7.06, 0.98, 9.81], [9.04, 3.68, 9.91], [3.98, 3.03, 4.55], [5.27, 3.67, 6.85], [2.58, 5.76, 8.1], [0.59, 6.86, 5.61], [9.81, 2.9, 3.4], [9.45, 10.02, 6.88], [4.93, 2.07, 1.83], [7.3, 3.6, 4.24], [6.69, 5.99, 5.32], [6.86, 9.33, 7.79]], "Sn": [[7.1, 9.71, 3.95], [4.31, 3.74, 0.93], [1.69, 4.39, 9.75], [9.61, 2.98, 7.99], [4.07, 9.58, 5.94], [3.22, 1.16, 8.82], [2.66, 7.81, 8.45], [9.27, 5.4, 0.45], [2.4, 7.15, 4.81], [1.26, 10.15, 3.24], [10.07, 7.66, 9.11], [9.6, 7.77, 3.27], [7.1, 7.67, 6.46], [6.28, 2.63, 8.55], [8.38, 0.04, 8.41], [6.0, 0.58, 1.03], [1.85, 6.74, 1.39], [7.0, 5.44, 3.31], [5.27, 7.5, 1.04]], "Zn": [[0.81, 3.26, 2.25], [7.76, 2.94, 0.57], [3.05, 9.62, 0.6], [7.35, 4.4, 6.19], [0.84, 5.24, 6.87], [8.23, 8.7, 0.79], [9.93, 4.46, 4.67], [3.79, 1.39, 3.28], [5.45, 9.41, 9.05], [4.33, 5.54, 6.97]]}}, "density": {"method": "The volume that VASP's r²SCAN+rVV10 gave after the learned potential's quench.", "known_error": "It was 4% from the measured density (root mean square) in 45 oxide glasses and dense films.", "g_per_cm3": 6.25}, "thermal_conductivity": {"method": "Calculated by the harmonic theory of Allen and Feldman, in r²SCAN+rVV10 without spin, by our plane-wave PAW DFT code. That relaxed the cell's atoms again at its volume, to 0.003 eV/Å, and found its force constants by perturbation theory, at 500 eV and Γ. They were interpolated to 4×4×4 wavevectors, with the long-ranged forces of the Born charges. A mode's diffusivity sums its couplings to the others by the heat flux, and we gave that sum's delta function a Gaussian's standard deviation of 1.1 meV, which is four spacings of the lower half of the modes. The modes have Bose–Einstein statistics, and the structure is frozen at every temperature. Anharmonicity, the long free paths of sound waves, any electrons' heat and a film's interfaces are left out.", "known_error": "It usually reads low, and it failed its check on films. For about 55 bulk oxide glasses at room temperature, it gave a median 0.8 of the measured value, and 0.65 to 1.1 for eight in ten. About a quarter of those were measured as diffusivities, which we multiplied by our own heat capacities. For 19 oxide and nitride films the median was 0.8 too, but that range was 0.5 to 1.6, and it predicted the changes between one laboratory's films no better than assuming none. In–Zn and In–Ga–Zn oxides read 0.45 to 0.75, and no oxide of Hf or Zr could be checked. Other temperatures are nearly unchecked, and the cold values can be much lower still, as Si₃N₄'s was at 100 K.", "at_300_k_w_per_m_k": 0.815, "along_x_y_and_z_at_300_k_w_per_m_k": [0.792, 0.793, 0.859], "by_temperature_w_per_m_k": {"100 K": 0.446, "150 K": 0.595, "200 K": 0.696, "250 K": 0.766, "300 K": 0.815, "400 K": 0.875, "500 K": 0.908, "600 K": 0.928}}, "dielectric_response": {"method": "Perturbation theory in r²SCAN+rVV10 by our DFT code, on a shifted 2×2×2 mesh, with the ions' part from the harmonic modes at Γ. One soft mode can dominate that part in a cell.", "known_error": "These weren't themselves checked against measurements. In 356 oxide cells both constants were a median 2% above those of a method in VASP, whose static constant erred by about 25% against measured oxides. That one was 1.6 to 1.8 times too high for five of nine films with much La or Zr, and only 0.4 to 0.6 of the four highest measured constants, those of Nb₂O₅, SrTa₂O₆, LaLuO₃ and a bismuth borate.", "electronic_dielectric_constant": 4.2, "static_dielectric_constant": 15.6, "mean_born_charges_e": {"Ge": 3.66, "O": -2.05, "Sn": 4.15, "Zn": 2.25}}, "run_times": ["r²SCAN+rVV10 relaxation, perturbation theory with a field and Allen–Feldman sums in our DFT code (98 atoms): 705 s on 16 vCPUs (AMD EPYC)."]}